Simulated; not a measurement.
{"formula": "La2CuIn", "space_group": "Fm-3m", "property": "relaxed structure and formation energy", "method": {"name": "r²SCAN", "program": "dft", "known_error": "On alloys and other crystals with few anions or none in our tests, it missed measured formation enthalpies by 0.05 eV per atom and volumes by 1.5% on average. Its competing phases and elements may have used any of our builds. Put on one zero, their energies agreed within 0.13 meV per atom in nine of ten, but about one magnetic run in fifty ended in another state."}, "notes": ["A learned potential took the relaxation's first steps, and DFT finished it. No distortion of lower symmetry was looked for, except any that an order of spins or orbitals brings, so the crystal may be unstable against one.", "The hull is built from a list of measured and predicted phases of these elements, in the same method. Most of those were relaxed by a learned potential and then loosely by DFT, which in a few left the potential's cell as it was.", "In our tests the cohesive energies of 22 transition metals missed by 0.4 eV per atom on average, and a compound carries its elements' errors in proportion.", "The states at the Fermi level are averaged over about 0.1 eV.", "The formation energy is relative to double hcp La, fcc Cu and tetragonal In.", "Our list of phases has no other structure of this formula, so none was compared."], "caution": "Some of these results are doubtful; see the notes after them.", "structure": {"cell": {"a": 7.688}, "sites": [["La", "8c", 0.25, 0.25, 0.25], ["Cu", "4a", 0, 0, 0], ["In", "4b", 0.5, 0.5, 0.5]], "relaxed_in": "r²SCAN", "before_relaxation": {"source": "a calculated one from the Alexandria database", "space_group": "Fm-3m", "cell": {"a": 7.693}, "sites": [["La", "8c", 0.25, 0.25, 0.25], ["Cu", "4a", 0, 0, 0], ["In", "4b", 0.5, 0.5, 0.5]]}}, "values": {"formation_energy_eV_per_atom": -0.32, "energy_above_hull_meV_per_atom": 109, "cohesive_energy_eV_per_atom": 3.86, "band_gap_eV": 0.0, "states_at_fermi_level_per_eV_per_atom": 0.88, "unenhanced_sommerfeld_coefficient_mJ_per_K2_per_mol_of_atoms": 2.08, "density_g_per_cm3": 6.67, "volume_Å3_per_atom": 28.4, "magnetic_order": "ferromagnetic", "kind_of_order_is_decided_in_this_method": false, "net_moment_μB_per_formula_unit": 0.24, "dimensions_of_bonding": 3, "is_polar": false, "nearest_neighbours_Å": {"La–Cu": 3.33, "La–In": 3.33}, "neighbours": {"La": "4 In at 3.33 Å, 4 Cu at 3.33 Å and 6 La at 3.84 Å", "Cu": "8 La at 3.33 Å [cube]", "In": "8 La at 3.33 Å [cube]"}, "shortest_distances_of_other_pairs_Å": {"Cu–In": 3.84}, "lowest_mixture_of_other_formulas": [{"formula": "La5In3", "space_group": "I4/mcm", "share_of_atoms": 0.5, "formation_energy_eV_per_atom": -0.547, "structure_is_by_analogy": true}, {"formula": "LaCu2", "space_group": "P6/mmm", "share_of_atoms": 0.375, "formation_energy_eV_per_atom": -0.195, "structure_is_from": "the Materials Project"}, {"formula": "LaIn", "space_group": "I4/mmm", "share_of_atoms": 0.125, "formation_energy_eV_per_atom": -0.66, "structure_is_from": "our own calculations"}], "energy_above_that_mixture_meV_per_atom": 109}, "notes_on_the_results": {"notes": ["Its moments are too faint for the states to be ranked, so the kind of order isn't decided.", "DFT often gives a metal weak moments that the real one lacks, so this one's may not be real."]}, "run_times": {"relaxation_and_ground_state": ["The learned potential PET-MAD, first guess at the structure, which DFT may not use (4 atoms): 8 s on 4 vCPUs (AMD EPYC).", "r²SCAN single point, 10 runs: from 6 s (4 atoms, 7×7×7 k-mesh, light settings) to 1.9 min (8 atoms, 256 k-points, spin-polarised, light settings) on 4 vCPUs (Intel Xeon), summing to 4.3 min.", "r²SCAN relaxation (4 atoms, 7×7×7 k-mesh, spin-polarised, 4 steps): 15 s on 4 vCPUs (Intel Xeon).", "r²SCAN relaxation (4 atoms, 12×12×12 k-mesh, spin-polarised, 4 steps): 16 s on 16 vCPUs (Intel Xeon).", "r²SCAN single point with band energies (4 atoms, 12×12×12 k-mesh, bands at 72 k-points, spin-polarised): 35 s on 4 vCPUs (Intel Xeon).", "Together these used 25 vCPU-minutes."]}}